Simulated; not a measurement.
{"formula": "Li4PdCd", "space_group": "Cmcm", "property": "relaxed structure and formation energy", "method": {"name": "r²SCAN", "program": "dft", "known_error": "On alloys and other crystals with few anions or none in our tests, it missed measured formation enthalpies by 0.05 eV per atom and volumes by 1.5% on average. Its competing phases and elements may have used any of our builds. Put on one zero, their energies agreed within 0.13 meV per atom in nine of ten, but about one magnetic run in fifty ended in another state."}, "notes": ["A learned potential took the relaxation's first steps, and DFT finished it. No distortion of lower symmetry was looked for, except any that an order of spins or orbitals brings, so the crystal may be unstable against one.", "The hull is built from a list of measured and predicted phases of these elements, in the same method. Most of those were relaxed by a learned potential and then loosely by DFT, which in a few left the potential's cell as it was.", "In our tests the cohesive energies of 22 transition metals missed by 0.4 eV per atom on average, and a compound carries its elements' errors in proportion.", "The states at the Fermi level are averaged over about 0.1 eV.", "A label such as Li1 counts that element's sites, in the structure's order.", "The formation energy is relative to bcc Li, fcc Pd (ferromagnetic in r²SCAN, unlike the real metal; the moments lower that metal by about 10 meV per Pd atom) and hcp Cd.", "Our list of phases has no other structure of this formula, so none was compared."], "values": {"formation_energy_eV_per_atom": -0.272, "energy_above_hull_meV_per_atom": 6, "cohesive_energy_eV_per_atom": 2.19, "band_gap_eV": 0.0, "states_at_fermi_level_per_eV_per_atom": 0.34, "unenhanced_sommerfeld_coefficient_mJ_per_K2_per_mol_of_atoms": 0.8, "density_g_per_cm3": 4.33, "volume_Å3_per_atom": 15.76, "magnetic_order": "none", "dimensions_of_bonding": 3, "is_polar": false, "nearest_neighbours_Å": {"Li–Li": 2.53, "Pd–Cd": 2.76}, "neighbours": {"Li1": "5 Li (1 at 2.53, 3 at 2.57 and 1 at 2.98 Å), 3 Pd (2 at 2.87 and 1 at 2.89 Å) and 3 Cd (1 at 2.94 and 2 at 2.95 Å)", "Li2": "5 Li (3 at 2.57, 1 at 2.68 and 1 at 2.82 Å), 3 Pd (2 at 2.89 and 1 at 2.93 Å) and 3 Cd at 2.95 Å", "Pd": "2 Cd at 2.76 Å and 12 Li (4 at 2.87, 6 at 2.89 and 2 at 2.93 Å)", "Cd": "2 Pd at 2.76 Å and 12 Li (2 at 2.94 and 10 at 2.95 Å)"}, "lowest_mixture_of_other_formulas": [{"formula": "Li3Cd", "space_group": "I4/mmm", "share_of_atoms": 0.444, "formation_energy_eV_per_atom": -0.171, "structure_is_from": "the Materials Project"}, {"formula": "Li2Pd", "space_group": "C2/m", "share_of_atoms": 0.333, "formation_energy_eV_per_atom": -0.347, "structure_is_from": "Alexandria"}, {"formula": "Li2PdCd", "space_group": "I-4m2", "share_of_atoms": 0.222, "formation_energy_eV_per_atom": -0.389, "structure_is_from": "OQMD"}], "energy_above_that_mixture_meV_per_atom": 6}, "structure": {"cell": {"a": 5.509, "b": 15.46, "c": 4.44}, "sites": [["Li", "8g", 0.2298, 0.0419, 0.25], ["Li", "8g", 0.2437, 0.208, 0.25], ["Pd", "4c", 0, 0.8737, 0.25], ["Cd", "4c", 0, 0.3781, 0.25]], "relaxed_in": "r²SCAN", "before_relaxation": {"source": "a calculated one from the Alexandria database", "space_group": "Cmcm", "cell": {"a": 5.574, "b": 15.387, "c": 4.469}, "sites": [["Li", "8g", 0.2295, 0.0419, 0.25], ["Li", "8g", 0.2443, 0.2084, 0.25], ["Pd", "4c", 0, 0.8734, 0.25], ["Cd", "4c", 0, 0.3787, 0.25]]}}, "notes_on_the_results": {"notes": ["The Li₂Pd in the mixture lies 5 meV per atom below a measured form, which is in space group P6/mmm (COD 1538637).", "The relaxed crystal is itself among the listed phases, one from Alexandria.", "No lower state came from starting with parallel spins."]}, "run_times": {"relaxation_and_ground_state": ["The learned potential PET-MAD, first guess at the structure, which DFT may not use (12 atoms): 13 s on 4 vCPUs (AMD EPYC).", "r²SCAN single point, 4 runs (12 atoms): from 18 s (48 k-points, spin-polarised) to 35 s (200 k-points, spin-polarised, light settings) on 4 vCPUs (Intel Xeon), summing to 1.8 min.", "r²SCAN single point (12 atoms, 480 k-points): 27 s on 16 vCPUs (Intel Xeon).", "r²SCAN relaxation, 2 runs (12 atoms): 11 s (224 k-points, 8 steps) and 30 s (480 k-points, 6 steps) on 16 vCPUs (Intel Xeon).", "r²SCAN single point with band energies (12 atoms, 240 k-points, bands at 202 k-points): 17 s on 16 vCPUs (Intel Xeon).", "Together these used 31 vCPU-minutes."]}}